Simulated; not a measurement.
{"formula": "CsRb4F5", "space_group": "C2/m", "property": "orbital make-up of the electronic states", "method": {"name": "r²SCAN, with Löwdin's projections of the states", "program": "our DFT code", "known_error": "In our tests on 61 crystals, our DFT code and VASP agreed within 0.05 eV on a centre and 1 point on a share nine times in ten, but another choice of orbitals often changes a share by 10 to 60% of itself, and typically moves a centre by 0.1 eV, or by 0.3 for an early metal's d and 0.7 for a metal's p."}, "notes": ["Our DFT code projects the states on free atoms' orbitals, made orthogonal by Löwdin's method, and our own script averages over energy, so counts and shares are approximate.", "A shell's centre is the mean energy of the middle 80% of its filled states, over all its element's atoms, and its marks are the means around their 10% and 90% points. Its count includes its share of the bonds, so a formally empty shell has one too.", "What a shell has below the lowest energy that is counted, as in the 2s bands of N, O and F, is left out, so its count can be short.", "Energies are from the valence-band top, and states are counted down to −12 eV, or −17 for Cs 5p and Rb 4p. A shell may have gaps between its marks, so its centre is a mean and needn't be a level. Weight in a distant band can pull a mark far out, and the centre too.", "The shares of the highest filled and the lowest empty state are means over any states that are degenerate with them. Those within 0.3 eV can differ, since a flatter band nearby can outweigh that state.", "The empty d shell of Cs isn't projected on, so the other atoms' shares take in part of that weight.", "These states are calculated without spin–orbit coupling, which would split Cs 5p and Rb 4p.", "The remaining notes are on the crystal's structure and ground state.", "The gap of a halide in r²SCAN is typically 25 to 35% too narrow, by our tests."], "caution": "Some of these results are doubtful; see the notes after them.", "values": {"filled_shells": {"Cs 5p": {"electrons_per_atom": 5.9, "centre_eV": -5.18, "lower_mark_eV": -5.5, "upper_mark_eV": -4.4}, "Rb 4p": {"electrons_per_atom": 6.0, "centre_eV": -7.5, "lower_mark_eV": -7.8, "upper_mark_eV": -7.3}, "F 2p": {"electrons_per_atom": 5.8, "centre_eV": -0.37, "lower_mark_eV": -0.6, "upper_mark_eV": -0.1}}, "shares_within_0.3_eV_of_the_valence_band_top_percent": {"F 2p": 95, "the rest": 5}, "shares_within_0.3_eV_of_the_conduction_band_bottom_percent": {"F 2p": 1, "the rest": 99}, "shares_of_the_highest_filled_state_percent": {"F 2p": 92, "the rest": 8}, "shares_of_the_lowest_empty_state_percent": {"the rest": 100}}, "structure": {"cell": {"a": 13.393, "b": 4.039, "c": 9.899, "beta": 119.49}, "sites": [["Cs", "2a", 0, 0, 0], ["Rb", "4i", 0.2008, 0, 0.7958], ["Rb", "4i", 0.4012, 0, 0.5979], ["F", "2c", 0, 0, 0.5], ["F", "4i", 0.2034, 0, 0.3097], ["F", "4i", 0.3931, 0, 0.1068]], "relaxed_in": "r²SCAN", "starting_structure": "a calculated one from the Alexandria database"}, "ground_state": {"method": "r²SCAN", "program": "our DFT code", "energy_above_hull_meV_per_atom": 5, "magnetic_order": "none"}, "notes_on_the_results": {"notes": ["The highest energy at which Cs 5p holds most of the states is −4.73 eV, and the next band begins 3.90 eV above that. The highest energy at which Rb 4p holds most of the states is −7.18 eV, and the next band begins 1.50 eV above that.", "The rest of the states lies in shells that aren't named, such as most elements' outer s, or in no orbital, as between the atoms. At the conduction-band bottom it is so large that the named shells are a poor description. Most metals' empty p shells aren't projected on, so their neighbours' counts and shares take in part of that weight."]}, "run_times": {"this_property": ["Our DFT code, r²SCAN single point with density of states (10 atoms, 7×7×7 k-mesh, 15×15×15 k-mesh for the density of states): 93 s on 16 vCPUs (Intel Xeon)."]}}